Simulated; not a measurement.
{"formula": "La3Ag4In2", "space_group": "C2/m", "property": "orbital make-up of the electronic states", "method": {"name": "r²SCAN, with Löwdin's projections of the states", "program": "our DFT code", "known_error": "In our tests on 61 crystals, our DFT code and VASP agreed within 0.05 eV on a centre and 1 point on a share nine times in ten, but another choice of orbitals often changes a share by 10 to 60% of itself, and typically moves a centre by 0.1 eV, or by 0.3 for an early metal's d and 0.7 for a metal's p."}, "notes": ["Our DFT code projects the states on free atoms' orbitals, made orthogonal by Löwdin's method, and our own script averages over energy, so counts and shares are approximate.", "A shell's centre is the mean energy of the middle 80% of its filled states, over all its element's atoms, and its marks are the means around their 10% and 90% points. Its count includes its share of the bonds, so a formally empty shell has one too.", "Energies are from the Fermi level, and states are counted down to −12 eV, or −17 for La 5d, In 5s and In 5p. A shell may have gaps between its marks, so its centre is a mean and needn't be a level. Weight in a distant band can pull a mark far out, and the centre too.", "Densities of states are of both spins, and are converged to about 5%, except beside narrow peaks and in dips. Those at the Fermi level are averaged over about 0.1 eV, so beside a steep edge they take in its tail.", "The rest of the states lies in shells that aren't named, such as most elements' outer s, or in no orbital, as between the atoms. Most metals' empty p shells aren't projected on, so their neighbours' counts and shares take in part of that weight.", "The d shell of La is wide enough to take in part of the neighbours' states, so its weight in the filled states and at the Fermi level can be too high.", "The f shell of La is empty in the free atom, so its count is mixed in from other states, and its weight in the filled states and at the Fermi level depends much on the projection.", "These states are calculated without spin–orbit coupling, which would split In 5p."], "structure": {"cell": {"a": 11.421, "b": 4.852, "c": 9.27, "beta": 115.36}, "sites": [["La", "2a", 0, 0, 0], ["La", "4i", 0.3475, 0, 0.3188], ["Ag", "4i", 0.0814, 0, 0.4154], ["Ag", "4i", 0.2806, 0, 0.9458], ["In", "4i", 0.3645, 0, 0.6986]], "relaxed_in": "r²SCAN", "starting_structure": "a calculated one from the Alexandria database"}, "values": {"filled_shells": {"La 5d": {"electrons_per_atom": 2.2, "centre_eV": -1.96, "lower_mark_eV": -5.5, "upper_mark_eV": -0.2}, "La 4f": {"electrons_per_atom": 0.2, "centre_eV": -1.37, "lower_mark_eV": -5.0, "upper_mark_eV": -0.1}, "Ag 4d": {"electrons_per_atom": 9.7, "centre_eV": -4.96, "lower_mark_eV": -5.6, "upper_mark_eV": -4.3}, "In 5s": {"electrons_per_atom": 1.3, "centre_eV": -5.62, "lower_mark_eV": -6.8, "upper_mark_eV": -2.3}, "In 5p": {"electrons_per_atom": 2.4, "centre_eV": -1.74, "lower_mark_eV": -4.7, "upper_mark_eV": -0.2}}, "states_at_the_fermi_level_per_eV_per_atom": 0.76, "mean_states_per_eV_per_atom_in_ranges_from_the_fermi_level": {"−1.5 to 0 eV": 0.58, "−0.3 to 0 eV": 0.68, "0 to 0.3 eV": 0.8, "0 to 1.5 eV": 0.74}, "shares_at_the_fermi_level_percent": {"La 5d": 44, "In 5p": 31, "La 4f": 6, "Ag 4d": 4, "In 5s": 1, "the rest": 13}, "states_at_the_fermi_level_per_eV_per_atom_of_its_element": {"La 5d": 1.02, "La 4f": 0.14, "Ag 4d": 0.065, "In 5s": 0.042, "In 5p": 1.08}}, "ground_state": {"method": "r²SCAN", "program": "our DFT code", "energy_above_hull_meV_per_atom": 38, "magnetic_order": "none"}, "notes_on_the_results": {"notes": ["Within 1.5 eV of the Fermi level the density of states, per eV and atom and averaged over about 0.1 eV, is highest (1.42) at the upper end of that range. Within 1.5 eV of the Fermi level it is lowest (0.28) at −1.40 eV."]}, "run_times": {"this_property": ["Our DFT code, r²SCAN single point with density of states (9 atoms, 9×9×9 k-mesh, 16×16×16 k-mesh for the density of states): 2.1 min on 16 vCPUs (AMD EPYC)."]}}